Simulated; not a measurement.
{"formula": "MnSc3S6", "space_group": "R3", "property": "Bader charges", "method": {"name": "r²SCAN, with Bader's analysis of the density", "program": "our DFT code", "known_error": "In our tests on over 100 crystals, our DFT code's and VASP's mean charges of an element differed by 0.01 e in the median, and by about 0.3 e at most, in perchlorates, where our DFT code's match a calculation with all the electrons."}, "notes": ["A Bader charge is not an oxidation state: in a salt it's usually smaller, and in an alloy it also counts how the atoms share the space.", "Our own script averages the atoms' charges, and gives any maximum of the density on a bond between two like atoms of a non-metal or metalloid to those atoms.", "Electrons between the atoms, as in an electride, count as an atom's unless the density has a maximum there.", "The remaining notes are on the crystal's structure and ground state.", "Without a U, r²SCAN can turn an insulating sulfide or selenide with moments into a metal, as r²SCAN did GaV₄S₈ in our tests, though most such metals had no gap in HSE06 either.", "r²SCAN can give a metal moments that are too large, or that the real one lacks, and can choose the wrong order."], "caution": "The crystal's structure or ground state is in some doubt; see the notes after the results.", "structure": {"cell": {"a": 6.367, "c": 17.399}, "sites": [["Mn", "3a", 0, 0, 0], ["Sc", "3a", 0, 0, 0.191], ["Sc", "3a", 0, 0, 0.4985], ["Sc", "3a", 0, 0, 0.6898], ["S", "9b", 0.0048, 0.6983, 0.0917], ["S", "9b", 0.0114, 0.3587, 0.2613]], "relaxed_in": "r²SCAN", "starting_structure": "a calculated one from the Alexandria database"}, "values": {"mean_charges_e": {"Mn": 1.37, "Sc": 1.88, "S": -1.17}, "mean_basin_volumes_Å3": {"Mn": 10.4, "Sc": 10.1, "S": 27.1}}, "ground_state": {"method": "r²SCAN", "program": "our DFT code", "energy_above_hull_meV_per_atom": 94, "magnetic_order": "ferromagnetic"}, "notes_on_the_results": {"notes": ["The remaining notes are on the crystal's structure and ground state.", "The Mn ions lie on a symmetry axis and, by a rough count from the net moment, may have their d level partly filled. Uniform strains that split it led to no clearly lower state, but no run started from a Jahn–Teller distortion that alternates from ion to ion. So r²SCAN could have missed a gap that needs such a distortion, or an order of the orbitals or charges."]}, "run_times": {"this_property": ["Our DFT code, r²SCAN single point with Bader charges (10 atoms, 448 k-points, spin-polarised): 31 s on 16 vCPUs (AMD EPYC)."]}}